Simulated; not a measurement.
{"formula": "Sr2NiAgN", "space_group": "P4/mmm", "property": "relaxed structure and formation energy", "method": {"name": "r²SCAN", "program": "dft", "known_error": "On magnetic metals in our tests, it missed measured formation enthalpies by 0.08 eV per atom and volumes by 2% on average. Its competing phases and elements may have used any of our builds. Put on one zero, their energies agreed within 0.13 meV per atom in nine of ten, but about one magnetic run in fifty ended in another state."}, "notes": ["A learned potential took the relaxation's first steps, and DFT finished it. No distortion of lower symmetry was looked for, except any that an order of spins or orbitals brings, so the crystal may be unstable against one.", "The hull is built from a list of measured and predicted phases of these elements, in the same method. Most of those were relaxed by a learned potential and then loosely by DFT, which in a few left the potential's cell as it was.", "In our tests the cohesive energies of 22 transition metals missed by 0.4 eV per atom on average, and a compound carries its elements' errors in proportion.", "The states at the Fermi level are averaged over about 0.1 eV.", "Our list of phases has no other structure of this formula, so none was compared."], "caution": "Some of these results are doubtful; see the notes after them.", "values": {"formation_energy_eV_per_atom": -0.455, "energy_above_hull_meV_per_atom": 47, "cohesive_energy_eV_per_atom": 3.64, "band_gap_eV": 0.0, "states_at_fermi_level_per_eV_per_atom": 0.47, "unenhanced_sommerfeld_coefficient_mJ_per_K2_per_mol_of_atoms": 1.11, "density_g_per_cm3": 5.6, "volume_Å3_per_atom": 21.09, "magnetic_order": "ferromagnetic", "kind_of_order_is_decided_in_this_method": false, "net_moment_μB_per_formula_unit": 0.37, "dimensions_of_bonding": 3, "is_polar": false, "nearest_neighbours_Å": {"Ni–N": 1.8, "Sr–N": 2.71, "Sr–Ag": 3.25}, "neighbours": {"Sr": "2 N at 2.71 Å (180° apart), 4 Ni at 3.25 Å and 4 Ag at 3.25 Å", "Ni": "2 N at 1.80 Å (180° apart) and 8 Sr at 3.25 Å", "Ag": "8 Sr at 3.25 Å and 2 Ag at 3.60 Å", "N": "2 Ni at 1.80 Å (180° apart) and 4 Sr at 2.71 Å [NNi₂Sr₄ octahedron]"}, "shortest_distances_of_other_pairs_Å": {"Sr–Sr": 3.6, "Ni–Ni": 3.6, "Ni–Ag": 3.83}, "lowest_mixture_of_other_formulas": [{"formula": "SrNiN", "space_group": "Pnma", "share_of_atoms": 0.6, "formation_energy_eV_per_atom": -0.643, "structure_is_from": "the Materials Project"}, {"formula": "SrAg", "space_group": "Pnma", "share_of_atoms": 0.4, "formation_energy_eV_per_atom": -0.289, "structure_is_from": "the Materials Project"}], "energy_above_that_mixture_meV_per_atom": 47}, "structure": {"cell": {"a": 5.411, "c": 3.602}, "sites": [["Sr", "2e", 0, 0.5, 0.5], ["Ni", "1a", 0, 0, 0], ["Ag", "1c", 0.5, 0.5, 0], ["N", "1b", 0, 0, 0.5]], "relaxed_in": "r²SCAN", "before_relaxation": {"source": "a calculated one from the Alexandria database", "space_group": "P4/mmm", "cell": {"a": 5.466, "c": 3.614}, "sites": [["Sr", "2e", 0, 0.5, 0.5], ["Ni", "1a", 0, 0, 0], ["Ag", "1c", 0.5, 0.5, 0], ["N", "1b", 0, 0, 0.5]]}}, "notes_on_the_results": {"notes": ["The formation energy is relative to fcc Sr (ferromagnetic in r²SCAN, unlike the real metal; the moments lower that metal by about 8 meV per Sr atom), ferromagnetic fcc Ni, fcc Ag and N₂ molecules.", "The magnetic order is undecided, since the lowest states are too close to rank with confidence. DFT often gives a metal weak moments that the real one lacks, so this one's may not be real."]}, "run_times": {"relaxation_and_ground_state": ["The learned potential PET-OMat, first guess at the structure, which DFT may not use (5 atoms): 6 s on 4 vCPUs (Intel Xeon).", "r²SCAN single point, 16 runs: from 6 s (5 atoms, 300 k-points, light settings) to 64 s (20 atoms, 75 k-points, spin-polarised, light settings) on 4 vCPUs (AMD EPYC), summing to 5.0 min.", "r²SCAN single point (10 atoms, 448 k-points, spin-polarised): 19 s on 16 vCPUs (AMD EPYC).", "r²SCAN relaxation (5 atoms, 350 k-points, spin-polarised, 5 steps): 19 s on 4 vCPUs (AMD EPYC).", "r²SCAN relaxation, 2 runs (spin-polarised, 5 steps): 14 s (5 atoms, 882 k-points) and 21 s (10 atoms, 448 k-points) on 16 vCPUs (AMD EPYC).", "r²SCAN single point (20 atoms, 100 k-points, spin-polarised, light settings): 32 s on 16 vCPUs (AMD EPYC).", "r²SCAN single point (10 atoms, 192 k-points, spin-polarised, light settings): 1.9 min on 4 vCPUs (AMD EPYC).", "r²SCAN single point with band energies (5 atoms, 896 k-points, bands at 213 k-points, spin-polarised): 12 s on 16 vCPUs (AMD EPYC).", "Together these used 56 vCPU-minutes."]}}